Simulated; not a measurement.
{"step": "IrCp(CO)2* → Ir(cyclo[CCHCHCHCH])(CO)2* + H*", "covered_by": "(Cp)*, 3 in the cell, or 1.6 a nm²", "abbreviations": {"Cp": "cyclopentadienyl, C5H5"}, "face": "Ir(211)", "about": "Part of a network of reactions for the thermal atomic layer deposition of Ir on itself. The slab was cut from the crystal at rev-vdW-DF2's lattice (a = 3.859 Å), and is 8.5 Å thick, with its lowest 50% of atoms held. It has (111) terraces three atoms wide, between (100) steps. In rev-vdW-DF2's tests of this slab with Cl, CO and an adatom, a finer k-mesh than the energies' moved an energy of adsorption by up to 0.008 eV (0.4%), a wider cell (where the site was the same) by 0.009 eV (0.5%), and more held layers by 0.02 eV (1.2%), where the percentages are of those energies' mean size.", "method": "Plane-wave PAW DFT in our DFT code. rev-vdW-DF2 made the structures and vibrations, from starts that learned potentials proposed, and r²SCAN+rVV10, optB88-vdW and RPBE are single points on those structures. optB88-vdW is close kin to rev-vdW-DF2, so their agreement shows little. RPBE has no dispersion, so it binds large fragments too weakly, to the slab and to each other. A star marks what is adsorbed. Energies are electronic, with no zero-point energy unless they say so. PET-MAD ran with D3 dispersion. The slab is Ir120, with its lowest 60 atoms held, in a cell of 1.82 nm² by 25 Å, with a dipole correction. Its k-mesh is 2×2 shifted for structures and 2×2 shifted for energies, which are extrapolated from a Gaussian smearing of 0.2 eV. Each energy had a search for lower electronic states. rev-vdW-DF2's also tested for a magnet, and the other methods have spin only where it found one. In a bond or a structure the slab's atoms are marked (s) and the layer's (l), and z is from the slab's highest atom under the layer alone. Atoms count as bonded within 1.22 times the sum of their covalent radii plus 0.1 Å, and hollows of different stacking aren't told apart. Wavenumbers are with the slab held still, so by the reduced mass the stretch of a bond to one of its atoms is too low, by up to about half where that atom is much the lighter. The layer is held still too, so the stretch of a heavy atom's bond to one of its light atoms can be several times too low. The layer's copies are spectators, and whatever the equation names is added to them. Every structure has that same count, which stay whole on the slab but are arranged anew, and its energy is taken against the layer alone, as its own search arranged it, which needn't be the lowest way. What is added can squeeze the spectators into the rest of a small cell, which can cost more than on a wide face at this coverage. Only a metal atom that is added, bare or in a complex, may bond to spectators, and not if one of its ligands is their like. Any other bond to one counts as another species, and so as another step. Whether such a layer would form, or last at a process's temperature, isn't tested here. Each reactant and product is at its lowest found, in a cell of its own with the whole layer. But IrCp(CO)2* was sought by landing the free molecule, so a lower form may lie behind a barrier. A path may pass through such a form, and the values still count from the given one.", "the_layer_alone_in_rev-vdW-DF2": {"copies_by_their_bonds": {"C to 1 Ir (×5)": 3}}, "search": "The learned potential PET-MAD began 18 scans and 40 guesses with the bonds half made, tried tops in 64 further arrangements of the spectators, and refined the lowest. DFT tried 3 of its lowest paths, and a lower one may exist. Moves between sites, of the spectators too, are taken to be faster than the step.", "known_errors": ["Against 15 barriers of small molecules on Ru, Rh, Ir and NiAl, derived from measurements (three are those of functionals that match molecular beams, one of them RPBE), the mean absolute error was 0.41 eV (46% of the mean size) in rev-vdW-DF2, 0.50 (55%) in r²SCAN+rVV10, 0.35 (39%) in optB88-vdW and 0.16 (18%) in RPBE. On average rev-vdW-DF2 put the 7 from the gas 0.56 eV (77%) too low, the 5 splittings on the surface 0.29 eV (31%) too low and the 3 recombinations 0.28 eV (22%) too high. In rev-vdW-DF2, 29 differences between them of over 0.2 eV (0.87 on average) were 58% off, and 86% had the right sign. So rev-vdW-DF2 missed our pass mark (0.2 eV and 25%, with differences under 50% off and 85% right in sign). RPBE met it. Trends between faces are barely tested. No measured case had a halogen, a precursor or a large ligand, or was on Mo or a silicide.", "In all 26 whole reactions that were checked against tabulated enthalpies (of metal halides, carbonyls and RuO₄), all four methods put the way from the gaseous precursor to the film too far uphill, by a mean 1.6 to 1.9 eV a molecule (47% to 57% of the mean size). Their spread doesn't show this error, and how it's shared among the steps is unknown.", "That check is of clean faces. Among spectators only two values were checked, water's binding among O on Ru and CO's barrier to burning among O on Rh (with 0.44 of a layer, against the measured 0.5), and the mean absolute error was 0.18 eV (20% of the mean size) in rev-vdW-DF2, 0.33 (37%) in r²SCAN+rVV10, 0.18 (21%) in optB88-vdW and 0.27 (30%) in RPBE. These are too few for a pass.", "A lower arrangement may exist. A fragment that is no step's reactant has seldom had such a start.", "Of 161 random states and tops on covered faces, a search twice as long from another seed found one lower by over 0.1 eV for 29 (18%), by 1.12 eV at most, and only a higher one for 25. It found one for 1 of the 2 that had none.", "In 14 random cases with no spin in the narrower cells, VASP's r²SCAN+rVV10 gave the saddles' heights over their two ends within 0.008 eV of this program's on average (1.0% of their mean size), and 0.04 eV at worst."], "outcome": "The top is a saddle that was converged on DFT's forces, with a negative curvature along its mode. DFT relaxations from its two sides gave the structures before and after it. Those could stop at 0.05 eV/Å, so either may be a shelf and no true minimum.", "top_above_the_reactants_eV": {"covered": {"rev-vdW-DF2": 0.53, "r²SCAN+rVV10": 0.46, "optB88-vdW": 0.6, "RPBE": 0.56, "range": "0.14 eV, 26% of their mean size (0.14 eV without RPBE)"}, "clean": {"rev-vdW-DF2": 0.72, "r²SCAN+rVV10": 0.69, "optB88-vdW": 0.69, "RPBE": 0.62}}, "top_above_the_free_molecule_eV": {"covered": {"rev-vdW-DF2": -4.07, "r²SCAN+rVV10": -4.7, "optB88-vdW": -4.0, "RPBE": -1.57, "range": "3.13 eV, 87% of their mean size (0.70 eV without RPBE)", "signs": "agree"}, "clean": {"rev-vdW-DF2": -4.17, "r²SCAN+rVV10": -4.82, "optB88-vdW": -4.03, "RPBE": -2.01}}, "rise_of_the_top_from_the_clean_face_eV": {"rev-vdW-DF2": 0.1, "r²SCAN+rVV10": 0.11, "optB88-vdW": 0.03, "RPBE": 0.45, "range": "0.42 eV, 243% of their mean size (0.08 eV without RPBE)", "signs": "too near zero to tell"}, "entrance": "PET-MAD pressed the molecule through the layer onto the slab and lifted it off in several ways, and DFT relaxed only the highest point of the lowest one or two, with the height of its centre held and springs that keep its bonds from stretching far, which can raise it. A point whose layer then moved by over 0.8 Å is passed over, so the easiest way in may be lower. It lay 5.1 Å from the slab, and at -0.25 eV against the free molecule in rev-vdW-DF2. So no clear barrier over the gas was seen, but the potential may hide one further in.", "rates": {"about": "By transition-state theory, at kT/h over the highest in free energy of the top and the two sides, with no tunnelling, diffusion or count of equivalent paths. Where two fragments meet, a constant is per site, and is to be multiplied by both coverages. The adsorbate's atoms vibrate harmonically on a rigid slab, with imaginary modes and those under 50 cm⁻¹ raised to that, which understates the entropy of what is loosely bound. They leave out the layer's own vibrations and the entropy of its arrangements. The products apart have no energy here, so no rise to them is counted.", "°C": [200, 300, 400], "forward": {"rev-vdW-DF2_zero_point_change_to_the_top_eV": -0.12, "rev-vdW-DF2_prefactor_over_the_top_at_300_°C_per_s": "5.3e+12", "log10_rate_constant_per_s": {"rev-vdW-DF2": [8.3, 9.2, 9.7], "r²SCAN+rVV10": [9.1, 9.8, 10.3], "optB88-vdW": [7.5, 8.5, 9.2], "RPBE": [8.0, 8.9, 9.5], "range": [1.6, 1.3, 1.1], "range_without_RPBE": [1.6, 1.3, 1.1]}}, "from_the_gas": {"about": "Of an ideal gas that is trapped at every collision, and then either leaves or takes this step, on 15 sites a nm². It assumes a free way to where the path begins, which may be a ready hole in the layer, so the real chance may be orders of magnitude lower.", "collisions_per_site_and_s_at_10_Pa": [4600.0, 4100.0, 3800.0], "log10_chance_per_collision_if_the_way_in_is_free": {"rev-vdW-DF2": [0.0, 0.0, 0.0], "r²SCAN+rVV10": [0.0, 0.0, 0.0], "optB88-vdW": [0.0, 0.0, 0.0], "RPBE": [0.0, 0.0, 0.0], "range": [0.0, 0.0, 0.0], "range_without_RPBE": [0.0, 0.0, 0.0]}}}, "in_rev-vdW-DF2": {"apart": {"IrCp(CO)2*": "Ir to 5 Ir; C to 1 Ir (×3)", "H*": "H to 2 Ir"}, "along_the_path": {"before": {"eV_against_the_top_on_the_structures_mesh": -0.55, "parting_C4–H5_Å": 1.11, "bonded": "Ir to 5 Ir; C to 1 Ir (×3)"}, "top": {"eV_against_the_top_on_the_structures_mesh": 0.0, "parting_C4–H5_Å": 1.57, "bonded": "Ir to 5 Ir; C to 1 Ir (×3); H to 1 Ir"}, "after": {"eV_against_the_top_on_the_structures_mesh": -0.24, "parting_C4–H5_Å": 2.28, "bonded": "Ir to 5 Ir; C to 1 Ir (×3); H to 1 Ir"}}, "at_the_top": {"bonds_to_the_slab_Å": {"Ir1–Ir(s)": [2.75, 2.8, 2.8, 2.81, 2.83], "C2–Ir(s)": [2.16], "C4–Ir(s)": [2.02], "H5–Ir(s)": [1.66], "C14–Ir(s)": [1.99]}, "own_bonds_Å": {"C2–C4": 1.46, "C4–C6": 1.43, "C6–C8": 1.38, "Ir1–C10": 2.23, "C2–C10": 1.49, "C8–C10": 1.45, "Ir1–C12": 1.85, "C12–O13": 1.17, "Ir1–C14": 2.07, "C14–O15": 1.19}, "bader_charge_e": -0.42, "bader_charges_e": {"Ir1": 0.36, "C2": -0.11, "C4": -0.15, "C6": -0.03, "C8": -0.03, "C10": -0.08, "C12": 0.9, "O13": -1.14, "C14": 0.78, "O15": -1.11}, "work_function_eV": {"the_layer_alone": 4.24, "with_it": 4.39}, "wavenumbers_cm-1": "800i 64 78 84 89 95 112 128 139 206 243 247 332 347 377 409 445 467 478 512 533 583 615 747 781 789 825 871 938 957 982 1048 1091 1152 1240 1286 1356 1419 1744 1913 1919 3038 3057 3101 3120", "to_the_nearest_spectators_Å": ["H9–H(l) 2.13", "O15–H(l) 2.41", "O13–H(l) 2.44"], "structure_Å": "Ir1 0.00 0.00 0.90; C2 -1.48 -2.27 2.00; H3 -2.48 -2.33 2.46; C4 -0.77 -3.46 1.55; H5 -1.72 -4.71 1.57; C6 0.58 -3.40 1.99; H7 1.35 -4.14 1.74; C8 0.78 -2.18 2.61; H9 1.72 -1.83 3.03; C10 -0.43 -1.38 2.59; H11 -0.68 -0.75 3.45; C12 1.24 0.90 1.94; O13 1.92 1.41 2.74; C14 -1.62 1.01 1.71; O15 -1.84 1.43 2.81; Ir(s) -0.21 1.30 -1.52; Ir(s) 0.34 -1.39 -1.52; Ir(s) 2.23 0.39 -0.80; Ir(s) -2.50 0.82 -0.05; Ir(s) -1.88 -1.83 -0.08; Ir(s) -1.39 -4.53 -0.05; H(l) 3.43 -0.68 2.45; H(l) -2.08 3.81 2.53; H(l) 2.17 3.75 2.11"}}, "doubts": ["Some of these results are doubtful; see the notes after them."], "notes_on_the_results": {"doubts": ["IrCp(CO)2* on the clean face has a ring that lies on the slab, and holds its Ir by only one carbon, so it's well on the way to splitting.", "IrCp(CO)2* on the clean face has a pose 0.35 eV lower in rev-vdW-DF2 that counts as broken, though its Ir–C distance is only 2.79 Å, so its energy depends on where a bond is taken to end.", "In rev-vdW-DF2 3 of 5 starts of IrCp(CO)2* on the clean face didn't stay as they were. The lowest of those became Ir(CO)2* + (Cp)*, 0.52 eV below the given state, which may be short-lived.", "On PET-MAD 21 of 112 starts of IrCp(CO)2* on the clean face broke up, so it may split as it lands. Its state is only the lowest that stayed whole."]}, "run_times": ["a search for a fragment's layers with the learned potential PET-MAD (220 atoms): 7,544 s on 16 vCPUs (AMD EPYC).", "anneals by molecular dynamics, and relaxations with a learned potential, and not DFT (150 atoms): 92 s on one shared H100.", "relaxations with a learned potential, and not DFT (150 atoms): 2 s on one shared H100.", "rev-vdW-DF2 relaxation of a slab in our DFT code, 4 runs (150 atoms): 554 to 1,380 s each on 16 vCPUs (AMD EPYC).", "rev-vdW-DF2 single point on a slab in our DFT code, with a search for lower electronic states, 4 runs (150 to 165 atoms): 77 to 819 s each on 16 vCPUs (AMD EPYC, Intel Xeon).", "a search for a fragment's poses with the learned potential PET-MAD (135 atoms): 1,987 s on 16 vCPUs (AMD EPYC).", "a search for a step's saddles with the learned potential PET-MAD, 2 runs (135 to 165 atoms): 1,392 to 1,490 s each on 16 vCPUs (AMD EPYC, Intel Xeon).", "a search for a fragment's poses among spectators with the learned potential PET-MAD (165 atoms): 1,895 s on 16 vCPUs (Intel Xeon).", "rev-vdW-DF2 search for a saddle and its ends in our DFT code, with the learned potential PET-MAD choosing the steps (165 atoms): 3,992 s on 16 vCPUs (Intel Xeon).", "r²SCAN+rVV10 single point on a slab in our DFT code, with a search for lower electronic states, 2 runs (150 to 165 atoms): 250 to 275 s each on 16 vCPUs (AMD EPYC).", "optB88-vdW single point on a slab in our DFT code, with a search for lower electronic states, 2 runs (150 to 165 atoms): 205 to 316 s each on 16 vCPUs (Intel Xeon).", "RPBE single point on a slab in our DFT code, with a search for lower electronic states, 2 runs (150 to 165 atoms): 69 to 76 s each on 16 vCPUs (AMD EPYC).", "rev-vdW-DF2 force constants of an adsorbate by finite differences in our DFT code, 3 runs (165 atoms): 1,388 to 1,602 s each on 16 vCPUs (AMD EPYC)."]}